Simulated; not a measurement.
{"formula": "Cs2PtCl4", "space_group": "P4/mmm", "property": "effective masses", "method": {"name": "r²SCAN+rVV10 without spin–orbit coupling or phonons, as the bare bands' conductivity masses, averaged over each edge's carriers at 300 K", "program": "The DFT code and BoltzTraP2 26.3.1"}, "notes": ["A carrier's mass is the harmonic mean over directions.", "The distance to the next band is the least at one k-point, among the states within 0.1 eV of the edge.", "Spin–orbit coupling on its heavy atoms can change the masses markedly.", "Spin–orbit coupling splits a degenerate valence top, and can make the holes' density-of-states mass lighter.", "The remaining notes are on the crystal's structure and ground state.", "In our tests on compounds of Rh, Ir, Pd, Pt or Au with oxygen or a halogen, the gap in r²SCAN+rVV10 was typically 30 to 50% narrower than HSE06's, which may itself be too wide.", "With spin–orbit coupling a gap in r²SCAN+rVV10 is usually too narrow, so it needn't be nearer the real one than the gap without."], "caution": "Some of these results are doubtful; see the notes after them.", "structure": {"cell": {"a": 7.274, "c": 4.703}, "sites": [["Cs", "2e", 0, 0.5, 0.5], ["Pt", "1a", 0, 0, 0], ["Cl", "4j", 0.2251, 0.2251, 0]], "relaxed_in": "r²SCAN+rVV10", "starting_structure": "a calculated one from the Materials Project"}, "values": {"electron_mass_mₑ": 1.2, "electron_masses_by_direction_mₑ": {"in the ab plane": 0.79, "along c": 21}, "electron_density_of_states_mass_mₑ": 2.0, "effective_density_of_conduction_states_at_300_K_per_cm3": 7.1e+19, "conduction_bottom_at": "M", "distance_to_the_next_conduction_band_eV": 2.68, "hole_mass_mₑ": 16, "hole_masses_by_direction_mₑ": {"in the ab plane": 21, "along c": 11}, "hole_density_of_states_mass_mₑ": 17, "effective_density_of_valence_states_at_300_K_per_cm3": 1.8e+21, "valence_top_at": "M", "distance_to_the_next_valence_band_eV": 0.0}, "ground_state": {"method": "r²SCAN+rVV10", "program": "dft", "energy_above_hull_meV_per_atom": 45, "magnetic_order": "none"}, "notes_on_the_results": {"notes": ["Two bands meet at the valence top.", "The remaining notes are on the crystal's structure and ground state.", "The crystal's relaxation began in space group Cmcm with 14 atoms in the primitive cell, and ended within 0.03 Å of the higher symmetry of space group P4/mmm."], "on_the_method": {"known_error": "We have no test on bands as narrow as its holes', whose masses depend strongly on the functional, and whose real carriers often hop as small polarons."}}, "run_times": {"this_property": ["r²SCAN+rVV10 single point with band energies (7 atoms, 48 k-points, bands at 33 k-points): 11 s on 4 vCPUs (AMD EPYC).", "r²SCAN+rVV10 single point with band energies, 4 runs (7 atoms, 48 k-points): from 7 s (bands at 142 k-points) to 15 s (bands at 320 k-points) on 16 vCPUs (AMD EPYC), summing to 46 s.", "BoltzTraP2, band interpolation and Boltzmann transport (7 atoms, 5 bands, 292 irreducible k-points): 6 s on 4 vCPUs (Intel Xeon).", "Together these used 13 vCPU-minutes."]}}